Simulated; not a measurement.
{"material": "amorphous Ge₀.₉Ti₀.₁O₂ on GaN", "family": "amorphous insulators on GaN and silicon carbide", "design": {"channel": "GaN", "host": "Ge", "guest": "Ti", "share": 0.1, "nitrogen": 0}, "what": "one periodic stack of amorphous Ge₀.₉Ti₀.₁O₂ and GaN(0001), with two interfaces", "formula": "Ga120Ti4Ge36H18N120O89", "method": "Quenched from the melt with the learned potential PET-MAD, and partly relaxed in r²SCAN with the channel's inner planes held. The barriers use this stack's line-up, HSE06 edges for the channel, and dielectric-dependent PBE0 edges for the vibrating glass. The channel is two mirrored halves, whose backs are capped with hydrogen and face each other across a gap.", "check_against_measurements": {"summary": "Barriers for holes were compared with 18 photoemission values from three groups, mostly of simple oxides on GaN. A change of insulator within one group's values was 0.63 eV off, against 1.03 eV for predicting no change, but among the metal oxides alone it was hardly better than predicting no change. Barriers for electrons failed the same check (1.6 eV off, no better than no change), and oxynitrides, the interface's own dipole and the other properties are unchecked.", "properties": {"barrier for holes": {"bar": "missed, with an error in a change of 0.63 eV, where 0.5 was allowed and predicting no change gives 1.03", "least_change_taken_as_resolved": "0.65 eV"}}, "failed": {"barrier for electrons": "an error in a change of 1.63 eV, against a bar of 0.50 and 1.60 for predicting no change"}}, "known_limit": "Against 12 measured cases on GaN and SiC, ten of this method's conduction edges were within about 0.8 eV, as often high as low. MgO's was about 3 eV too low, and that of an oxide of Al and Ti 1.5 eV too high. So a change in the barrier for electrons between insulators was no better than predicting none.", "caveats": ["By our own rule, a cell is partly crystallised if its cations' strongest Bragg peak is over half a perfect crystal's. Glassy ones have 0.15 to 0.4 of it, and some lie between.", "The hybrid's gaps of these glasses can miss those of real films by about 2 eV either way. Silica's is 9.9 eV against a measured 8.9 (Afanas'ev and Stesmans, 2000), and MgO's barriers on GaN are 2.3 eV for holes and 0.1 for electrons, against a measured 1.2 and 2.8 (Supardan and colleagues, 2019)."], "quench_ps": 13.8, "partly_crystallised": false, "strongest_bragg_peak_of_the_cations": 0.217, "barriers_ev": {"electrons": 1.363, "holes": 2.226}, "r2scan_gap_at_one_k_point_ev": 2.337, "largest_force_left_ev_angstrom": 0.421, "structure_from_learned_potential": {"lattice_angstrom": [[9.567, 5.524, 0.0], [-9.567, 5.524, 0.0], [0.0, 0.0, 48.641]], "sites_fractional": [["Ga", 0.0136, 0.5013, 0.5765], ["Ga", 0.1691, 0.8338, 0.5776], ["Ga", 0.0005, 0.0049, 0.5768], ["Ga", 0.1696, 0.3342, 0.5756], ["Ga", 0.3228, 0.6597, 0.5792], ["Ga", 0.3355, 0.1664, 0.575], ["Ga", 0.5012, 0.4971, 0.5734], ["Ga", 0.6663, 0.8293, 0.5771], ["Ga", 0.4987, 0.9995, 0.5765], ["Ga", 0.6654, 0.3308, 0.5774], ["Ga", 0.839, 0.6696, 0.5776], ["Ga", 0.8347, 0.1727, 0.577], ["N", 0.1691, 0.6733, 0.5617], ["N", 0.3336, 0.0004, 0.5633], ["N", 0.1692, 0.1674, 0.5633], ["N", 0.3354, 0.5018, 0.563], ["N", 0.4973, 0.8295, 0.5657], ["N", 0.5028, 0.3317, 0.5624], ["N", 0.6704, 0.6653, 0.5633], ["N", 0.8293, 0.0004, 0.5645], ["N", 0.6656, 0.1656, 0.5634], ["N", 0.8389, 0.4991, 0.5662], ["N", 0.0037, 0.8387, 0.5643], ["N", 0.0037, 0.3313, 0.5624], ["Ga", 0.1676, 0.6679, 0.523], ["Ga", 0.3329, 0.9992, 0.5234], ["Ga", 0.1669, 0.1668, 0.5232], ["Ga", 0.333, 0.501, 0.5233], ["Ga", 0.4989, 0.8321, 0.5246], ["Ga", 0.5006, 0.3327, 0.5227], ["Ga", 0.6679, 0.6671, 0.5232], ["Ga", 0.8325, 0.0003, 0.5239], ["Ga", 0.6665, 0.1664, 0.5236], ["Ga", 0.8346, 0.4999, 0.5245], ["Ga", 0.0014, 0.8343, 0.524], ["Ga", 0.0004, 0.3331, 0.523], ["N", 0.0, 0.5, 0.5103], ["N", 0.1667, 0.8333, 0.5103], ["N", 0.0, 0.0, 0.5103], ["N", 0.1667, 0.3333, 0.5103], ["N", 0.3333, 0.6667, 0.5103], ["N", 0.3333, 0.1667, 0.5103], ["N", 0.5, 0.5, 0.5103], ["N", 0.6667, 0.8333, 0.5103], ["N", 0.5, 0.0, 0.5103], ["N", 0.6667, 0.3333, 0.5103], ["N", 0.8333, 0.6667, 0.5103], ["N", 0.8333, 0.1667, 0.5103], ["Ga", 0.0, 0.5, 0.47], ["Ga", 0.1667, 0.8333, 0.47], ["Ga", 0.0, 0.0, 0.47], ["Ga", 0.1667, 0.3333, 0.47], ["Ga", 0.3333, 0.6667, 0.47], ["Ga", 0.3333, 0.1667, 0.47], ["Ga", 0.5, 0.5, 0.47], ["Ga", 0.6667, 0.8333, 0.47], ["Ga", 0.5, 0.0, 0.47], ["Ga", 0.6667, 0.3333, 0.47], ["Ga", 0.8333, 0.6667, 0.47], ["Ga", 0.8333, 0.1667, 0.47], ["N", 0.1667, 0.6667, 0.4569], ["N", 0.3333, 1.0, 0.4569], ["N", 0.1667, 0.1667, 0.4569], ["N", 0.3333, 0.5, 0.4569], ["N", 0.5, 0.8333, 0.4569], ["N", 0.5, 0.3333, 0.4569], ["N", 0.6667, 0.6667, 0.4569], ["N", 0.8333, 1.0, 0.4569], ["N", 0.6667, 0.1667, 0.4569], ["N", 0.8333, 0.5, 0.4569], ["N", 0.0, 0.8333, 0.4569], ["N", 1.0, 0.3333, 0.4569], ["Ga", 0.1667, 0.6667, 0.4166], ["Ga", 0.3333, 1.0, 0.4166], ["Ga", 0.1667, 0.1667, 0.4166], ["Ga", 0.3333, 0.5, 0.4166], ["Ga", 0.5, 0.8333, 0.4166], ["Ga", 0.5, 0.3333, 0.4166], ["Ga", 0.6667, 0.6667, 0.4166], ["Ga", 0.8333, 1.0, 0.4166], ["Ga", 0.6667, 0.1667, 0.4166], ["Ga", 0.8333, 0.5, 0.4166], ["Ga", 0.0, 0.8333, 0.4166], ["Ga", 1.0, 0.3333, 0.4166], ["N", 0.0, 0.5, 0.4035], ["N", 0.1667, 0.8333, 0.4035], ["N", 0.0, 0.0, 0.4035], ["N", 0.1667, 0.3333, 0.4035], ["N", 0.3333, 0.6667, 0.4035], ["N", 0.3333, 0.1667, 0.4035], ["N", 0.5, 0.5, 0.4035], ["N", 0.6667, 0.8333, 0.4035], ["N", 0.5, 0.0, 0.4035], ["N", 0.6667, 0.3333, 0.4035], ["N", 0.8333, 0.6667, 0.4035], ["N", 0.8333, 0.1667, 0.4035], ["Ga", 0.0, 0.5, 0.3633], ["Ga", 0.1667, 0.8333, 0.3633], ["Ga", 0.0, 0.0, 0.3633], ["Ga", 0.1667, 0.3333, 0.3633], ["Ga", 0.3333, 0.6667, 0.3633], ["Ga", 0.3333, 0.1667, 0.3633], ["Ga", 0.5, 0.5, 0.3633], ["Ga", 0.6667, 0.8333, 0.3633], ["Ga", 0.5, 0.0, 0.3633], ["Ga", 0.6667, 0.3333, 0.3633], ["Ga", 0.8333, 0.6667, 0.3633], ["Ga", 0.8333, 0.1667, 0.3633], ["N", 0.1667, 0.6667, 0.3501], ["N", 0.3333, 1.0, 0.3501], ["N", 0.1667, 0.1667, 0.3501], ["N", 0.3333, 0.5, 0.3501], ["N", 0.5, 0.8333, 0.3501], ["N", 0.5, 0.3333, 0.3501], ["N", 0.6667, 0.6667, 0.3501], ["N", 0.8333, 1.0, 0.3501], ["N", 0.6667, 0.1667, 0.3501], ["N", 0.8333, 0.5, 0.3501], ["N", 0.0, 0.8333, 0.3501], ["N", 1.0, 0.3333, 0.3501], ["H", 0.3333, 1.0, 0.3291], ["H", 0.1667, 0.1667, 0.3291], ["H", 0.3333, 0.5, 0.3291], ["H", 0.5, 0.8333, 0.3291], ["H", 0.6667, 0.6667, 0.3291], ["H", 0.6667, 0.1667, 0.3291], ["H", 0.8333, 0.5, 0.3291], ["H", 0.0, 0.8333, 0.3291], ["H", 1.0, 0.3333, 0.3291], ["Ga", 0.0007, 0.4989, 0.0009], ["Ga", 0.1732, 0.8342, 0.9986], ["Ga", 0.0073, 0.9996, 0.9985], ["Ga", 0.1689, 0.3289, 0.0021], ["Ga", 0.3343, 0.6595, 0.9967], ["Ga", 0.3369, 0.167, 0.0017], ["Ga", 0.4964, 0.4942, 0.0019], ["Ga", 0.6714, 0.8283, 0.0052], ["Ga", 0.5, 0.9884, 0.9997], ["Ga", 0.668, 0.3388, 0.9988], ["Ga", 0.832, 0.671, 0.9999], ["Ga", 0.8412, 0.1705, 0.9968], ["N", 0.171, 0.668, 0.0115], ["N", 0.3375, 0.9967, 0.0132], ["N", 0.1682, 0.1615, 0.0147], ["N", 0.3332, 0.4984, 0.0143], ["N", 0.5026, 0.8237, 0.0144], ["N", 0.5035, 0.3313, 0.0141], ["N", 0.6633, 0.6598, 0.0152], ["N", 0.8383, 0.9997, 0.0117], ["N", 0.6678, 0.1662, 0.0098], ["N", 0.8333, 0.5037, 0.0129], ["N", 0.0056, 0.8316, 0.0124], ["N", 0.0006, 0.3316, 0.0138], ["Ga", 0.1681, 0.6675, 0.0524], ["Ga", 0.3334, 0.999, 0.0532], ["Ga", 0.1667, 0.1658, 0.0539], ["Ga", 0.3333, 0.5007, 0.0536], ["Ga", 0.4989, 0.8312, 0.054], ["Ga", 0.5008, 0.333, 0.0538], ["Ga", 0.6662, 0.6649, 0.0546], ["Ga", 0.8357, 0.0017, 0.053], ["Ga", 0.6671, 0.1668, 0.0519], ["Ga", 0.8331, 0.5007, 0.0531], ["Ga", 0.0014, 0.8334, 0.0527], ["Ga", 0.9999, 0.3328, 0.0533], ["N", 0.0, 0.5, 0.0666], ["N", 0.1667, 0.8333, 0.0666], ["N", 0.0, 0.0, 0.0666], ["N", 0.1667, 0.3333, 0.0666], ["N", 0.3333, 0.6667, 0.0666], ["N", 0.3333, 0.1667, 0.0666], ["N", 0.5, 0.5, 0.0666], ["N", 0.6667, 0.8333, 0.0666], ["N", 0.5, 0.0, 0.0666], ["N", 0.6667, 0.3333, 0.0666], ["N", 0.8333, 0.6667, 0.0666], ["N", 0.8333, 0.1667, 0.0666], ["Ga", 0.0, 0.5, 0.1068], ["Ga", 0.1667, 0.8333, 0.1068], ["Ga", 0.0, 0.0, 0.1068], ["Ga", 0.1667, 0.3333, 0.1068], ["Ga", 0.3333, 0.6667, 0.1068], ["Ga", 0.3333, 0.1667, 0.1068], ["Ga", 0.5, 0.5, 0.1068], ["Ga", 0.6667, 0.8333, 0.1068], ["Ga", 0.5, 0.0, 0.1068], ["Ga", 0.6667, 0.3333, 0.1068], ["Ga", 0.8333, 0.6667, 0.1068], ["Ga", 0.8333, 0.1667, 0.1068], ["N", 0.1667, 0.6667, 0.12], ["N", 0.3333, 1.0, 0.12], ["N", 0.1667, 0.1667, 0.12], ["N", 0.3333, 0.5, 0.12], ["N", 0.5, 0.8333, 0.12], ["N", 0.5, 0.3333, 0.12], ["N", 0.6667, 0.6667, 0.12], ["N", 0.8333, 1.0, 0.12], ["N", 0.6667, 0.1667, 0.12], ["N", 0.8333, 0.5, 0.12], ["N", 0.0, 0.8333, 0.12], ["N", 1.0, 0.3333, 0.12], ["Ga", 0.1667, 0.6667, 0.1602], ["Ga", 0.3333, 1.0, 0.1602], ["Ga", 0.1667, 0.1667, 0.1602], ["Ga", 0.3333, 0.5, 0.1602], ["Ga", 0.5, 0.8333, 0.1602], ["Ga", 0.5, 0.3333, 0.1602], ["Ga", 0.6667, 0.6667, 0.1602], ["Ga", 0.8333, 1.0, 0.1602], ["Ga", 0.6667, 0.1667, 0.1602], ["Ga", 0.8333, 0.5, 0.1602], ["Ga", 0.0, 0.8333, 0.1602], ["Ga", 1.0, 0.3333, 0.1602], ["N", 0.0, 0.5, 0.1733], ["N", 0.1667, 0.8333, 0.1733], ["N", 0.0, 0.0, 0.1733], ["N", 0.1667, 0.3333, 0.1733], ["N", 0.3333, 0.6667, 0.1733], ["N", 0.3333, 0.1667, 0.1733], ["N", 0.5, 0.5, 0.1733], ["N", 0.6667, 0.8333, 0.1733], ["N", 0.5, 0.0, 0.1733], ["N", 0.6667, 0.3333, 0.1733], ["N", 0.8333, 0.6667, 0.1733], ["N", 0.8333, 0.1667, 0.1733], ["Ga", 0.0, 0.5, 0.2136], ["Ga", 0.1667, 0.8333, 0.2136], ["Ga", 0.0, 0.0, 0.2136], ["Ga", 0.1667, 0.3333, 0.2136], ["Ga", 0.3333, 0.6667, 0.2136], ["Ga", 0.3333, 0.1667, 0.2136], ["Ga", 0.5, 0.5, 0.2136], ["Ga", 0.6667, 0.8333, 0.2136], ["Ga", 0.5, 0.0, 0.2136], ["Ga", 0.6667, 0.3333, 0.2136], ["Ga", 0.8333, 0.6667, 0.2136], ["Ga", 0.8333, 0.1667, 0.2136], ["N", 0.1667, 0.6667, 0.2267], ["N", 0.3333, 1.0, 0.2267], ["N", 0.1667, 0.1667, 0.2267], ["N", 0.3333, 0.5, 0.2267], ["N", 0.5, 0.8333, 0.2267], ["N", 0.5, 0.3333, 0.2267], ["N", 0.6667, 0.6667, 0.2267], ["N", 0.8333, 1.0, 0.2267], ["N", 0.6667, 0.1667, 0.2267], ["N", 0.8333, 0.5, 0.2267], ["N", 0.0, 0.8333, 0.2267], ["N", 1.0, 0.3333, 0.2267], ["H", 0.3333, 1.0, 0.2477], ["H", 0.1667, 0.1667, 0.2477], ["H", 0.3333, 0.5, 0.2477], ["H", 0.5, 0.8333, 0.2477], ["H", 0.6667, 0.6667, 0.2477], ["H", 0.6667, 0.1667, 0.2477], ["H", 0.8333, 0.5, 0.2477], ["H", 0.0, 0.8333, 0.2477], ["H", 1.0, 0.3333, 0.2477], ["Ge", 0.4684, 0.8293, 0.6854], ["O", 0.4758, 0.8791, 0.8624], ["Ge", 0.1985, 0.0345, 0.9483], ["O", 0.4719, 0.9351, 0.7125], ["O", 0.7514, 0.0897, 0.711], ["Ge", 0.2248, 0.501, 0.6325], ["O", 0.1734, 0.9701, 0.758], ["Ge", 0.0492, 0.7984, 0.77], ["O", 0.1276, 0.4702, 0.6618], ["O", 0.6428, 0.5822, 0.9201], ["O", 0.6059, 0.8304, 0.9068], ["Ti", 0.4336, 0.5551, 0.7229], ["O", 0.1611, 0.1955, 0.8143], ["O", 0.9597, 0.4586, 0.965], ["O", 0.4775, 0.6868, 0.6978], ["Ge", 0.1997, 0.2091, 0.8496], ["O", 0.8016, 0.9298, 0.8617], ["O", 0.6543, 0.6498, 0.6568], ["O", 0.1211, 0.6226, 0.7059], ["O", 0.1401, 0.0335, 0.8552], ["O", 0.3368, 0.4314, 0.9185], ["O", 0.21, 0.1046, 0.71], ["Ge", 0.2461, 0.334, 0.7914], ["O", 0.3032, 0.5796, 0.7426], ["Ge", 0.8062, 0.7091, 0.9325], ["O", 0.0725, 0.3773, 0.9222], ["O", 0.6197, 0.9178, 0.6648], ["O", 0.3276, 0.0027, 0.6586], ["Ge", 0.5725, 0.5635, 0.799], ["O", 0.6713, 0.7878, 0.6153], ["Ge", 0.8429, 0.3706, 0.727], ["Ti", 0.3418, 0.921, 0.7843], ["Ge", 0.9841, 0.3803, 0.7875], ["O", 0.8886, 0.1966, 0.7864], ["O", 0.9882, 0.0501, 0.6125], ["O", 0.6656, 0.1843, 0.6588], ["Ge", 0.4073, 0.1349, 0.9042], ["O", 0.8431, 0.1487, 0.9601], ["O", 0.5032, 0.4756, 0.6121], ["Ge", 0.7828, 0.9338, 0.8968], ["O", 0.5585, 0.6772, 0.7746], ["O", 0.1365, 0.3076, 0.8679], ["O", 0.432, 0.1112, 0.8699], ["O", 0.9797, 0.0701, 0.745], ["Ge", 0.7834, 0.3133, 0.6337], ["Ti", 0.7847, 0.8432, 0.8297], ["O", 0.6603, 0.906, 0.8151], ["O", 0.278, 0.5945, 0.9612], ["O", 0.1633, 0.432, 0.7905], ["O", 0.8258, 0.5181, 0.7298], ["O", 0.1652, 0.296, 0.9658], ["O", 0.3683, 0.3247, 0.8646], ["O", 0.4917, 0.026, 0.6141], ["O", 0.3321, 0.7612, 0.6618], ["O", 0.9253, 0.4792, 0.8002], ["Ge", 0.3802, 0.956, 0.8518], ["O", 0.1423, 0.5353, 0.6048], ["O", 0.4572, 0.8809, 0.9678], ["O", 0.6779, 0.4066, 0.9604], ["O", 0.6441, 0.659, 0.8283], ["Ge", 0.3053, 0.4243, 0.8827], ["O", 0.2283, 0.0651, 0.9131], ["O", 0.0014, 0.4214, 0.7479], ["Ge", 0.7394, 0.0872, 0.6757], ["O", 0.9126, 0.7795, 0.8379], ["Ge", 0.2907, 0.2419, 0.6869], ["Ge", 0.9955, 0.0741, 0.6473], ["O", 0.3523, 0.1847, 0.6139], ["O", 0.2619, 0.2669, 0.7596], ["O", 0.4087, 0.4264, 0.8065], ["Ge", 0.5407, 0.4292, 0.9388], ["O", 0.4057, 0.0081, 0.8171], ["O", 0.8924, 0.9361, 0.7965], ["O", 0.2047, 0.8254, 0.6137], ["O", 0.6822, 0.9604, 0.7598], ["O", 0.1722, 0.1913, 0.6579], ["O", 0.3797, 0.6001, 0.8732], ["O", 0.3672, 0.482, 0.6518], ["O", 0.6948, 0.2369, 0.7424], ["O", 0.4636, 0.4696, 0.9651], ["O", 0.669, 0.5003, 0.7819], ["O", 0.2087, 0.8721, 0.957], ["O", 0.0623, 0.7111, 0.6636], ["Ge", 0.6102, 0.0518, 0.7359], ["O", 0.3499, 0.1627, 0.9643], ["Ge", 0.2198, 0.436, 0.9438], ["O", 0.475, 0.0268, 0.7607], ["O", 0.2014, 0.8296, 0.8553], ["Ge", 0.3502, 0.3264, 0.6321], ["Ge", 0.2224, 0.8238, 0.6489], ["O", 0.8613, 0.1101, 0.9039], ["Ge", 0.5656, 0.8306, 0.7865], ["O", 0.5097, 0.3086, 0.9132], ["Ge", 0.8425, 0.4575, 0.9416], ["Ge", 0.4468, 0.763, 0.8892], ["Ge", 0.5232, 0.6238, 0.6327], ["Ge", 0.0198, 0.5354, 0.6745], ["O", 0.8934, 0.3752, 0.6933], ["O", 0.0402, 0.9938, 0.9617], ["O", 0.8035, 0.3192, 0.9198], ["O", 0.8916, 0.4768, 0.646], ["Ge", 0.8023, 0.7674, 0.6373], ["O", 0.8728, 0.8596, 0.913], ["O", 0.6414, 0.311, 0.6159], ["O", 0.1565, 0.7256, 0.7601], ["O", 0.133, 0.8485, 0.8028], ["O", 0.8592, 0.2467, 0.6119], ["O", 0.7927, 0.7343, 0.9676], ["Ti", 0.4718, 0.1316, 0.6377], ["Ge", 0.1529, 0.1051, 0.7439], ["Ge", 0.9022, 0.2371, 0.9289], ["O", 0.428, 0.282, 0.6623], ["O", 0.8703, 0.6994, 0.6146], ["Ge", 0.8691, 0.0418, 0.7737], ["O", 0.4619, 0.0378, 0.9237], ["O", 0.3898, 0.6532, 0.6172], ["Ge", 0.1537, 0.5917, 0.7386], ["O", 0.3285, 0.3893, 0.7055], ["O", 0.2105, 0.3436, 0.614], ["O", 0.9079, 0.6269, 0.9291], ["O", 0.393, 0.791, 0.7877], ["O", 0.3223, 0.7522, 0.9136], ["Ge", 0.3611, 0.8759, 0.9396], ["O", 0.9046, 0.1503, 0.6615], ["Ge", 0.7382, 0.5766, 0.7501], ["O", 0.6021, 0.5666, 0.7304], ["O", 0.917, 0.9004, 0.6595], ["O", 0.8845, 0.7463, 0.7578], ["Ge", 0.089, 0.873, 0.8382]]}, "structure_after_r2scan": {"lattice_angstrom": [[9.567, 5.524, 0.0], [-9.567, 5.524, 0.0], [0.0, 0.0, 48.641]], "sites_fractional": [["Ga", 0.0126, 0.5041, 0.5761], ["Ga", 0.1686, 0.836, 0.5768], ["Ga", 0.9992, 0.0069, 0.5773], ["Ga", 0.1676, 0.3356, 0.576], ["Ga", 0.3219, 0.6616, 0.579], ["Ga", 0.3344, 0.1687, 0.5753], ["Ga", 0.5001, 0.4988, 0.574], ["Ga", 0.665, 0.8313, 0.5772], ["Ga", 0.4975, 0.0015, 0.5767], ["Ga", 0.664, 0.3328, 0.5769], ["Ga", 0.8382, 0.6726, 0.578], ["Ga", 0.8328, 0.1727, 0.577], ["N", 0.1689, 0.6751, 0.5615], ["N", 0.3336, 0.0035, 0.5631], ["N", 0.1679, 0.169, 0.5636], ["N", 0.3341, 0.5028, 0.5632], ["N", 0.4967, 0.8319, 0.5657], ["N", 0.5014, 0.3338, 0.5624], ["N", 0.669, 0.6669, 0.5635], ["N", 0.8287, 0.0014, 0.5645], ["N", 0.6646, 0.1674, 0.5633], ["N", 0.8382, 0.502, 0.5662], ["N", 0.003, 0.8411, 0.5644], ["N", 0.0015, 0.3322, 0.5626], ["Ga", 0.1677, 0.6682, 0.5227], ["Ga", 0.3331, 0.9999, 0.5233], ["Ga", 0.1667, 0.1669, 0.5234], ["Ga", 0.3329, 0.5009, 0.5234], ["Ga", 0.4989, 0.8327, 0.5245], ["Ga", 0.5004, 0.333, 0.5227], ["Ga", 0.6676, 0.6671, 0.5234], ["Ga", 0.8325, 0.0004, 0.5239], ["Ga", 0.6663, 0.1665, 0.5235], ["Ga", 0.8345, 0.5006, 0.5244], ["Ga", 0.0012, 0.8348, 0.524], ["Ga", 0.0002, 0.333, 0.5231], ["N", 0.0, 0.5, 0.5103], ["N", 0.1667, 0.8333, 0.5103], ["N", 0.0, 0.0, 0.5103], ["N", 0.1667, 0.3333, 0.5103], ["N", 0.3333, 0.6667, 0.5103], ["N", 0.3333, 0.1667, 0.5103], ["N", 0.5, 0.5, 0.5103], ["N", 0.6667, 0.8333, 0.5103], ["N", 0.5, 0.0, 0.5103], ["N", 0.6667, 0.3333, 0.5103], ["N", 0.8333, 0.6667, 0.5103], ["N", 0.8333, 0.1667, 0.5103], ["Ga", 0.0, 0.5, 0.47], ["Ga", 0.1667, 0.8333, 0.47], ["Ga", 0.0, 0.0, 0.47], ["Ga", 0.1667, 0.3333, 0.47], ["Ga", 0.3333, 0.6667, 0.47], ["Ga", 0.3333, 0.1667, 0.47], ["Ga", 0.5, 0.5, 0.47], ["Ga", 0.6667, 0.8333, 0.47], ["Ga", 0.5, 0.0, 0.47], ["Ga", 0.6667, 0.3333, 0.47], ["Ga", 0.8333, 0.6667, 0.47], ["Ga", 0.8333, 0.1667, 0.47], ["N", 0.1667, 0.6667, 0.4569], ["N", 0.3333, 1.0, 0.4569], ["N", 0.1667, 0.1667, 0.4569], ["N", 0.3333, 0.5, 0.4569], ["N", 0.5, 0.8333, 0.4569], ["N", 0.5, 0.3333, 0.4569], ["N", 0.6667, 0.6667, 0.4569], ["N", 0.8333, 1.0, 0.4569], ["N", 0.6667, 0.1667, 0.4569], ["N", 0.8333, 0.5, 0.4569], ["N", 0.0, 0.8333, 0.4569], ["N", 1.0, 0.3333, 0.4569], ["Ga", 0.1667, 0.6667, 0.4166], ["Ga", 0.3333, 1.0, 0.4166], ["Ga", 0.1667, 0.1667, 0.4166], ["Ga", 0.3333, 0.5, 0.4166], ["Ga", 0.5, 0.8333, 0.4166], ["Ga", 0.5, 0.3333, 0.4166], ["Ga", 0.6667, 0.6667, 0.4166], ["Ga", 0.8333, 1.0, 0.4166], ["Ga", 0.6667, 0.1667, 0.4166], ["Ga", 0.8333, 0.5, 0.4166], ["Ga", 0.0, 0.8333, 0.4166], ["Ga", 1.0, 0.3333, 0.4166], ["N", 0.0, 0.5, 0.4035], ["N", 0.1667, 0.8333, 0.4035], ["N", 0.0, 0.0, 0.4035], ["N", 0.1667, 0.3333, 0.4035], ["N", 0.3333, 0.6667, 0.4035], ["N", 0.3333, 0.1667, 0.4035], ["N", 0.5, 0.5, 0.4035], ["N", 0.6667, 0.8333, 0.4035], ["N", 0.5, 0.0, 0.4035], ["N", 0.6667, 0.3333, 0.4035], ["N", 0.8333, 0.6667, 0.4035], ["N", 0.8333, 0.1667, 0.4035], ["Ga", 0.0, 0.5, 0.3633], ["Ga", 0.1667, 0.8333, 0.3633], ["Ga", 0.0, 0.0, 0.3633], ["Ga", 0.1667, 0.3333, 0.3633], ["Ga", 0.3333, 0.6667, 0.3633], ["Ga", 0.3333, 0.1667, 0.3633], ["Ga", 0.5, 0.5, 0.3633], ["Ga", 0.6667, 0.8333, 0.3633], ["Ga", 0.5, 0.0, 0.3633], ["Ga", 0.6667, 0.3333, 0.3633], ["Ga", 0.8333, 0.6667, 0.3633], ["Ga", 0.8333, 0.1667, 0.3633], ["N", 0.1667, 0.6667, 0.3501], ["N", 0.3333, 1.0, 0.3501], ["N", 0.1667, 0.1667, 0.3501], ["N", 0.3333, 0.5, 0.3501], ["N", 0.5, 0.8333, 0.3501], ["N", 0.5, 0.3333, 0.3501], ["N", 0.6667, 0.6667, 0.3501], ["N", 0.8333, 1.0, 0.3501], ["N", 0.6667, 0.1667, 0.3501], ["N", 0.8333, 0.5, 0.3501], ["N", 0.0, 0.8333, 0.3501], ["N", 1.0, 0.3333, 0.3501], ["H", 0.3333, 1.0, 0.3291], ["H", 0.1667, 0.1667, 0.3291], ["H", 0.3333, 0.5, 0.3291], ["H", 0.5, 0.8333, 0.3291], ["H", 0.6667, 0.6667, 0.3291], ["H", 0.6667, 0.1667, 0.3291], ["H", 0.8333, 0.5, 0.3291], ["H", 0.0, 0.8333, 0.3291], ["H", 1.0, 0.3333, 0.3291], ["Ga", 0.9991, 0.5016, 0.001], ["Ga", 0.1702, 0.835, 0.9987], ["Ga", 0.0031, 0.0014, 0.9989], ["Ga", 0.1653, 0.3291, 0.0016], ["Ga", 0.3305, 0.6581, 0.9972], ["Ga", 0.3345, 0.1665, 0.0018], ["Ga", 0.492, 0.4936, 0.0022], ["Ga", 0.6728, 0.824, 0.0007], ["Ga", 0.4985, 0.9884, 0.9994], ["Ga", 0.6655, 0.3398, 0.9996], ["Ga", 0.8253, 0.6737, 0.0011], ["Ga", 0.8362, 0.1713, 0.997], ["N", 0.1692, 0.6698, 0.0119], ["N", 0.3355, 0.9969, 0.0131], ["N", 0.1661, 0.1628, 0.0145], ["N", 0.3288, 0.4971, 0.0144], ["N", 0.5034, 0.8228, 0.0128], ["N", 0.5001, 0.331, 0.0142], ["N", 0.6576, 0.6568, 0.0161], ["N", 0.8343, 0.0008, 0.0112], ["N", 0.6642, 0.167, 0.0104], ["N", 0.8311, 0.5057, 0.0129], ["N", 0.0016, 0.8322, 0.0122], ["N", 0.9975, 0.3333, 0.0134], ["Ga", 0.1679, 0.6678, 0.0526], ["Ga", 0.3336, 0.9992, 0.0532], ["Ga", 0.1664, 0.1662, 0.0538], ["Ga", 0.3326, 0.5004, 0.0537], ["Ga", 0.5001, 0.8307, 0.0529], ["Ga", 0.5003, 0.3332, 0.0539], ["Ga", 0.6653, 0.6655, 0.0549], ["Ga", 0.8339, 0.0009, 0.0524], ["Ga", 0.6664, 0.1667, 0.0521], ["Ga", 0.8328, 0.501, 0.0532], ["Ga", 0.001, 0.8335, 0.0529], ["Ga", 0.9994, 0.3329, 0.0532], ["N", 0.0, 0.5, 0.0666], ["N", 0.1667, 0.8333, 0.0666], ["N", 0.0, 0.0, 0.0666], ["N", 0.1667, 0.3333, 0.0666], ["N", 0.3333, 0.6667, 0.0666], ["N", 0.3333, 0.1667, 0.0666], ["N", 0.5, 0.5, 0.0666], ["N", 0.6667, 0.8333, 0.0666], ["N", 0.5, 0.0, 0.0666], ["N", 0.6667, 0.3333, 0.0666], ["N", 0.8333, 0.6667, 0.0666], ["N", 0.8333, 0.1667, 0.0666], ["Ga", 0.0, 0.5, 0.1068], ["Ga", 0.1667, 0.8333, 0.1068], ["Ga", 0.0, 0.0, 0.1068], ["Ga", 0.1667, 0.3333, 0.1068], ["Ga", 0.3333, 0.6667, 0.1068], ["Ga", 0.3333, 0.1667, 0.1068], ["Ga", 0.5, 0.5, 0.1068], ["Ga", 0.6667, 0.8333, 0.1068], ["Ga", 0.5, 0.0, 0.1068], ["Ga", 0.6667, 0.3333, 0.1068], ["Ga", 0.8333, 0.6667, 0.1068], ["Ga", 0.8333, 0.1667, 0.1068], ["N", 0.1667, 0.6667, 0.12], ["N", 0.3333, 1.0, 0.12], ["N", 0.1667, 0.1667, 0.12], ["N", 0.3333, 0.5, 0.12], ["N", 0.5, 0.8333, 0.12], ["N", 0.5, 0.3333, 0.12], ["N", 0.6667, 0.6667, 0.12], ["N", 0.8333, 1.0, 0.12], ["N", 0.6667, 0.1667, 0.12], ["N", 0.8333, 0.5, 0.12], ["N", 0.0, 0.8333, 0.12], ["N", 1.0, 0.3333, 0.12], ["Ga", 0.1667, 0.6667, 0.1602], ["Ga", 0.3333, 1.0, 0.1602], ["Ga", 0.1667, 0.1667, 0.1602], ["Ga", 0.3333, 0.5, 0.1602], ["Ga", 0.5, 0.8333, 0.1602], ["Ga", 0.5, 0.3333, 0.1602], ["Ga", 0.6667, 0.6667, 0.1602], ["Ga", 0.8333, 1.0, 0.1602], ["Ga", 0.6667, 0.1667, 0.1602], ["Ga", 0.8333, 0.5, 0.1602], ["Ga", 0.0, 0.8333, 0.1602], ["Ga", 1.0, 0.3333, 0.1602], ["N", 0.0, 0.5, 0.1733], ["N", 0.1667, 0.8333, 0.1733], ["N", 0.0, 0.0, 0.1733], ["N", 0.1667, 0.3333, 0.1733], ["N", 0.3333, 0.6667, 0.1733], ["N", 0.3333, 0.1667, 0.1733], ["N", 0.5, 0.5, 0.1733], ["N", 0.6667, 0.8333, 0.1733], ["N", 0.5, 0.0, 0.1733], ["N", 0.6667, 0.3333, 0.1733], ["N", 0.8333, 0.6667, 0.1733], ["N", 0.8333, 0.1667, 0.1733], ["Ga", 0.0, 0.5, 0.2136], ["Ga", 0.1667, 0.8333, 0.2136], ["Ga", 0.0, 0.0, 0.2136], ["Ga", 0.1667, 0.3333, 0.2136], ["Ga", 0.3333, 0.6667, 0.2136], ["Ga", 0.3333, 0.1667, 0.2136], ["Ga", 0.5, 0.5, 0.2136], ["Ga", 0.6667, 0.8333, 0.2136], ["Ga", 0.5, 0.0, 0.2136], ["Ga", 0.6667, 0.3333, 0.2136], ["Ga", 0.8333, 0.6667, 0.2136], ["Ga", 0.8333, 0.1667, 0.2136], ["N", 0.1667, 0.6667, 0.2267], ["N", 0.3333, 1.0, 0.2267], ["N", 0.1667, 0.1667, 0.2267], ["N", 0.3333, 0.5, 0.2267], ["N", 0.5, 0.8333, 0.2267], ["N", 0.5, 0.3333, 0.2267], ["N", 0.6667, 0.6667, 0.2267], ["N", 0.8333, 1.0, 0.2267], ["N", 0.6667, 0.1667, 0.2267], ["N", 0.8333, 0.5, 0.2267], ["N", 0.0, 0.8333, 0.2267], ["N", 1.0, 0.3333, 0.2267], ["H", 0.3333, 1.0, 0.2477], ["H", 0.1667, 0.1667, 0.2477], ["H", 0.3333, 0.5, 0.2477], ["H", 0.5, 0.8333, 0.2477], ["H", 0.6667, 0.6667, 0.2477], ["H", 0.6667, 0.1667, 0.2477], ["H", 0.8333, 0.5, 0.2477], ["H", 0.0, 0.8333, 0.2477], ["H", 1.0, 0.3333, 0.2477], ["Ge", 0.464, 0.8438, 0.6854], ["O", 0.4503, 0.8901, 0.8612], ["Ge", 0.1893, 0.0387, 0.9485], ["O", 0.4648, 0.9484, 0.7125], ["O", 0.7454, 0.1142, 0.7119], ["Ge", 0.2208, 0.5037, 0.6324], ["O", 0.184, 0.0057, 0.7653], ["Ge", 0.9991, 0.7045, 0.7797], ["O", 0.124, 0.4779, 0.6616], ["O", 0.6403, 0.592, 0.9216], ["O", 0.5768, 0.8329, 0.9052], ["Ti", 0.4261, 0.5659, 0.7219], ["O", 0.132, 0.2251, 0.813], ["O", 0.9678, 0.4853, 0.9643], ["O", 0.4676, 0.6976, 0.6971], ["Ge", 0.1775, 0.2247, 0.8478], ["O", 0.7849, 0.9454, 0.8624], ["O", 0.6506, 0.6549, 0.657], ["O", 0.1191, 0.6341, 0.7029], ["O", 0.1335, 0.0518, 0.8501], ["O", 0.3225, 0.4467, 0.9173], ["O", 0.2002, 0.1167, 0.7133], ["Ge", 0.2266, 0.3644, 0.791], ["O", 0.2896, 0.5817, 0.7416], ["Ge", 0.7881, 0.7351, 0.9357], ["O", 0.0586, 0.3814, 0.9218], ["O", 0.6202, 0.9305, 0.6661], ["O", 0.323, 0.0115, 0.658], ["Ge", 0.549, 0.5835, 0.7991], ["O", 0.6651, 0.7922, 0.6156], ["Ge", 0.8247, 0.3913, 0.7239], ["Ti", 0.32, 0.9591, 0.7815], ["Ge", 0.9672, 0.4038, 0.7819], ["O", 0.8584, 0.2255, 0.7857], ["O", 0.9867, 0.0563, 0.613], ["O", 0.6643, 0.1944, 0.6587], ["Ge", 0.3963, 0.1447, 0.9041], ["O", 0.8245, 0.17, 0.9598], ["O", 0.4991, 0.4785, 0.6127], ["Ge", 0.7533, 0.9483, 0.8971], ["O", 0.544, 0.7016, 0.7746], ["O", 0.1086, 0.3097, 0.8688], ["O", 0.4192, 0.1274, 0.8694], ["O", 0.9803, 0.1009, 0.7488], ["Ge", 0.7815, 0.3156, 0.6326], ["Ti", 0.7632, 0.8609, 0.8299], ["O", 0.627, 0.911, 0.8164], ["O", 0.2724, 0.5999, 0.9614], ["O", 0.1397, 0.4615, 0.7899], ["O", 0.8162, 0.5402, 0.7312], ["O", 0.1544, 0.2997, 0.9651], ["O", 0.3456, 0.3412, 0.8625], ["O", 0.4887, 0.0314, 0.6141], ["O", 0.3317, 0.7743, 0.661], ["O", 0.9201, 0.5264, 0.7915], ["Ge", 0.3586, 0.9722, 0.8507], ["O", 0.1377, 0.5341, 0.6045], ["O", 0.4626, 0.8967, 0.966], ["O", 0.6755, 0.4199, 0.9616], ["O", 0.6324, 0.6731, 0.8282], ["Ge", 0.2793, 0.4333, 0.8822], ["O", 0.2164, 0.0691, 0.9132], ["O", 0.9848, 0.4303, 0.7442], ["Ge", 0.7382, 0.1002, 0.6766], ["O", 0.8943, 0.7952, 0.8361], ["Ge", 0.2837, 0.2439, 0.6884], ["Ge", 0.9905, 0.082, 0.6478], ["O", 0.3513, 0.1906, 0.6141], ["O", 0.254, 0.3008, 0.76], ["O", 0.3789, 0.4679, 0.8086], ["Ge", 0.5386, 0.4361, 0.9398], ["O", 0.3765, 0.0277, 0.8163], ["O", 0.8713, 0.9685, 0.7989], ["O", 0.207, 0.8292, 0.6127], ["O", 0.6692, 0.9871, 0.7606], ["O", 0.1677, 0.1946, 0.6588], ["O", 0.3449, 0.6072, 0.8716], ["O", 0.3625, 0.4865, 0.6522], ["O", 0.6768, 0.2614, 0.7395], ["O", 0.4553, 0.4724, 0.9654], ["O", 0.6195, 0.4954, 0.7809], ["O", 0.2056, 0.8801, 0.9575], ["O", 0.0567, 0.7219, 0.6613], ["Ge", 0.5976, 0.0738, 0.7358], ["O", 0.3405, 0.1677, 0.9643], ["Ge", 0.2063, 0.4416, 0.9435], ["O", 0.4651, 0.0608, 0.7593], ["O", 0.1815, 0.8457, 0.8567], ["Ge", 0.3458, 0.3291, 0.6332], ["Ge", 0.2212, 0.834, 0.6478], ["O", 0.8166, 0.1233, 0.9037], ["Ge", 0.5406, 0.8516, 0.7862], ["O", 0.4942, 0.3193, 0.9131], ["Ge", 0.8453, 0.4889, 0.9433], ["Ge", 0.4175, 0.7704, 0.8876], ["Ge", 0.5178, 0.6264, 0.6332], ["Ge", 0.0163, 0.5481, 0.6716], ["O", 0.8767, 0.3999, 0.6905], ["O", 0.0289, 0.9917, 0.9618], ["O", 0.8038, 0.3581, 0.9193], ["O", 0.8977, 0.4834, 0.6415], ["Ge", 0.7969, 0.7757, 0.6376], ["O", 0.8457, 0.8817, 0.9153], ["O", 0.6396, 0.3154, 0.6153], ["O", 0.1327, 0.7242, 0.7568], ["O", 0.1118, 0.8268, 0.8039], ["O", 0.8457, 0.2303, 0.6128], ["O", 0.7645, 0.7601, 0.9709], ["Ti", 0.4705, 0.1386, 0.6375], ["Ge", 0.1536, 0.1243, 0.7485], ["Ge", 0.8831, 0.2556, 0.9284], ["O", 0.4219, 0.2848, 0.6634], ["O", 0.8685, 0.7121, 0.6147], ["Ge", 0.8559, 0.0707, 0.7745], ["O", 0.4549, 0.0493, 0.923], ["O", 0.385, 0.6553, 0.6172], ["Ge", 0.1474, 0.6026, 0.7355], ["O", 0.3315, 0.3991, 0.705], ["O", 0.2071, 0.3452, 0.6145], ["O", 0.9038, 0.6671, 0.9376], ["O", 0.3728, 0.8211, 0.7833], ["O", 0.3005, 0.7625, 0.9133], ["Ge", 0.3567, 0.8878, 0.9394], ["O", 0.9059, 0.1617, 0.6637], ["Ge", 0.7196, 0.5885, 0.7521], ["O", 0.6015, 0.5972, 0.7301], ["O", 0.9076, 0.9086, 0.6601], ["O", 0.8675, 0.7346, 0.7676], ["Ge", 0.0706, 0.8819, 0.8368]]}, "definitions": "The barrier for holes is the channel's valence edge less the insulator's, and that for electrons is the insulator's conduction edge less the channel's. By our own rule, the glass's valence edge passes over one filled level for every 20 anions, which in oxides usually puts it 0.2 to 0.7 eV under the highest, and with nitrogen can put it further. Its conduction edge passes over up to as many empty levels that are spread over fewer than ten atoms.", "run_times": ["r²SCAN and HSE06 on the channel's crystal (4 atoms): 11 s on 16 vCPUs (Intel Xeon).", "melt, quench and vibrations of the glass with PET-MAD, 6 runs (114 atoms): 1,868 to 2,656 s each on 4 vCPUs (AMD EPYC).", "r²SCAN relaxation of the glass in the DFT code, 6 runs (114 atoms): 169 to 753 s each on 16 vCPUs (AMD EPYC).", "levels of the glass in the DFT code, once with HSE06 and twice with dielectric-dependent PBE0, 6 runs (114 atoms): 479 to 889 s each on 16 vCPUs (AMD EPYC, Intel Xeon).", "melt and quench of the insulator on the channel with PET-MAD, 10 runs (297 atoms): 1,477 to 2,545 s each on 16 vCPUs (AMD EPYC).", "r²SCAN relaxation of the stack in the DFT code, 10 runs (387 atoms): 447 to 1,487 s each on 16 vCPUs (Intel Xeon)."]}